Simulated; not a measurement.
{"formula": "Y5Mo2O12", "space_group": "Pmn2_1", "property": "phonon spectrum", "method": {"name": "harmonic phonons by finite displacements in r²SCAN+U", "program": "The DFT code for the forces and phonopy 4.13 for the interpolation, with our own scripts for the force constants and sums", "known_error": "In our tests of r²SCAN on magnetic insulators, mostly with a U, the highest optical frequency at Γ, without any longitudinal shift, was typically 1% from the measured one and at worst 35% (17 crystals), and the entropy, which lacks the spins' part, up to 22% too low (4)."}, "notes": ["The force constants are from frozen waves at 8 distinct wavevectors, on a superlattice that is at least 11 Å across.", "The LO–TO splitting is from Born charges and ε∞ found by perturbation theory with PBEsol+U, on the crystal as relaxed in PBEsol+U, with a U of 4.38 eV on Mo, so the longitudinal modes and the highest frequency are less sure than the rest.", "The optical frequencies at Γ are without the shift of the longitudinal modes.", "The sums over the modes are given whether or not the crystal survives to each temperature, and leave out anharmonicity, thermal expansion and the spins' part.", "An instability between the calculated wavevectors could be missed, as could a weak one to a uniform strain.", "The Debye temperature is that of a Debye spectrum with the same mean frequency, and can lie far from the usual one, which rests on the sound waves.", "The dispersion's lines are in the reciprocal axes of the conventional cell, and run from Γ up to the wave that doubles the primitive cell. A point with * is interpolated, which is least sure for the lowest branches, and can make a real mode imaginary. At ζ = 0 the longitudinal modes have their shift for that direction. Only the lowest and the highest modes are listed, and … stands for the rest.", "Wavevectors q are in the reciprocal axes of the conventional cell.", "The remaining notes are on the crystal's structure and ground state.", "The gap in r²SCAN+U may be too narrow, but a U on Mo or W can also open a gap in a crystal that is really a metal.", "r²SCAN+U can choose the wrong magnetic order, or give one to a crystal that really has none.", "With a U, an order of the d orbitals can distort a crystal far more than it really does."], "caution": "Some of these results are doubtful; see the notes after them.", "structure": {"cell": {"a": 11.67, "b": 7.472, "c": 5.772}, "sites": [["Y", "2a", 0, 0.1232, 0], ["Y", "4b", 0.1876, 0.3544, 0.4943], ["Y", "4b", 0.1947, 0.8887, 0.5014], ["Mo", "2a", 0, 0.621, 0.7604], ["Mo", "2a", 0, 0.6279, 0.209], ["O", "2a", 0, 0.4242, 0.9853], ["O", "2a", 0, 0.4377, 0.4829], ["O", "2a", 0, 0.8044, 0.4912], ["O", "2a", 0, 0.8278, 0.9914], ["O", "4b", 0.1531, 0.1207, 0.2496], ["O", "4b", 0.1565, 0.1249, 0.7465], ["O", "4b", 0.1591, 0.6253, 0.2508], ["O", "4b", 0.1685, 0.6265, 0.732]], "relaxed_in": "r²SCAN+U (U = 2.7 eV on Mo)", "starting_structure": "a calculated one from the Open Quantum Materials Database"}, "values": {"has_imaginary_modes": false, "highest_frequency_cm-1": 801, "optical_frequencies_at_gamma_cm-1": [74, 91, 92, 99, 100, 112, 117, 131, 131, 140, 144, 151, 151, 155, 161, 161, 165, 170, 171, 175, 177, 179, 182, 184, 189, 191, 191, 196, 198, 206, 218, 220, 221, 229, 246, 246, 254, 254, 255, 259, 267, 269, 274, 275, 281, 288, 293, 299, 300, 300, 304, 304, 313, 321, 322, 324, 331, 334, 338, 344, 344, 352, 354, 362, 370, 371, 379, 379, 386, 391, 393, 398, 401, 405, 408, 417, 420, 438, 446, 447, 448, 451, 458, 464, 464, 474, 476, 482, 492, 494, 495, 509, 510, 515, 521, 526, 551, 558, 560, 565, 596, 637, 643, 668, 715, 717, 726, 730, 751, 788, 790], "highest_longitudinal_frequency_at_gamma_cm-1": 793, "frequencies_at_zone_boundary_cm-1": {"q = (1/2, 0, 0)": [48, 48, 53, 53, 95, 95, 97, 97, 115, 115, 128, 128, 133, 133, 154, 154, 156, 156, 163, 163, 171, 171, 173, 173, 178, 178, 191, 191, 196, 196, 203, 203, 208, 208, 223, 223, 237, 237, 243, 243, 258, 258, 261, 261, 278, 278, 281, 281, 288, 288, 296, 296, 306, 306, 314, 314, 324, 324, 329, 329, 330, 330, 344, 344, 356, 356, 365, 365, 377, 377, 383, 383, 397, 397, 401, 401, 410, 410, 431, 431, 444, 444, 451, 451, 460, 460, 466, 466, 475, 475, 479, 479, 497, 497, 512, 512, 535, 535, 543, 543, 572, 572, 580, 580, 657, 657, 717, 717, 726, 726, 756, 756, 789, 789], "q = (0, 1/2, 0)": [61, 64, 71, 84, 89, 90, 108, 111, 116, 128, 130, 135, 139, 142, 147, 148, 152, 154, 158, 161, 162, 166, 175, 178, 180, 183, 185, 187, 197, 199, 200, 205, 210, 210, 222, 235, 238, 238, 245, 251, 253, 254, 255, 263, 266, 268, 278, 282, 288, 294, 295, 295, 303, 307, 311, 316, 321, 328, 330, 331, 340, 340, 352, 353, 354, 356, 358, 362, 368, 380, 391, 392, 396, 403, 404, 404, 406, 414, 417, 425, 443, 447, 448, 450, 460, 463, 470, 476, 478, 478, 481, 483, 486, 487, 513, 521, 527, 530, 531, 551, 557, 559, 564, 596, 636, 652, 653, 690, 703, 732, 779, 782, 787, 801], "q = (1/2, 1/2, 0)": [69, 69, 82, 82, 86, 86, 99, 99, 129, 129, 135, 135, 140, 140, 147, 147, 161, 161, 166, 166, 169, 169, 174, 174, 180, 180, 189, 189, 192, 192, 205, 205, 207, 207, 219, 219, 237, 237, 243, 243, 245, 245, 261, 261, 265, 265, 284, 284, 293, 293, 295, 295, 305, 305, 320, 320, 325, 325, 325, 325, 328, 328, 354, 354, 357, 357, 362, 362, 378, 378, 384, 384, 398, 398, 408, 408, 410, 410, 430, 430, 437, 437, 447, 447, 460, 460, 472, 472, 474, 474, 481, 481, 486, 486, 503, 503, 542, 542, 556, 556, 564, 564, 574, 574, 644, 644, 680, 680, 715, 715, 781, 781, 795, 795], "q = (1/2, 1/2, 1/2)": [94, 94, 100, 100, 115, 115, 117, 117, 121, 121, 125, 125, 133, 133, 143, 143, 154, 154, 165, 165, 168, 168, 170, 170, 181, 181, 184, 184, 196, 196, 207, 207, 218, 218, 222, 222, 230, 230, 231, 231, 246, 246, 252, 252, 270, 270, 288, 288, 303, 303, 312, 312, 316, 316, 327, 327, 338, 338, 343, 343, 360, 360, 369, 369, 371, 371, 380, 380, 388, 388, 391, 391, 405, 405, 412, 412, 418, 418, 422, 422, 427, 427, 443, 443, 451, 451, 461, 461, 469, 469, 482, 482, 485, 485, 496, 496, 528, 528, 548, 548, 563, 563, 602, 602, 635, 635, 679, 679, 694, 694, 760, 760, 769, 769], "q = (0, 1/2, 1/2)": [97, 97, 104, 104, 111, 111, 118, 118, 121, 121, 127, 127, 129, 129, 138, 138, 154, 154, 157, 157, 167, 167, 175, 175, 183, 183, 184, 184, 190, 190, 208, 208, 216, 216, 221, 221, 237, 237, 238, 238, 248, 248, 249, 249, 276, 276, 286, 286, 302, 302, 311, 311, 316, 316, 331, 331, 336, 336, 348, 348, 350, 350, 368, 368, 368, 368, 382, 382, 384, 384, 398, 398, 406, 406, 414, 414, 415, 415, 423, 423, 429, 429, 442, 442, 455, 455, 460, 460, 468, 468, 482, 482, 488, 488, 514, 514, 516, 516, 548, 548, 551, 551, 588, 588, 647, 647, 682, 682, 693, 693, 759, 759, 769, 769], "q = (0, 0, 1/2)": [97, 97, 101, 101, 109, 109, 110, 110, 118, 118, 128, 128, 132, 132, 144, 144, 144, 144, 150, 150, 153, 153, 166, 166, 173, 173, 176, 176, 193, 193, 204, 204, 214, 214, 228, 228, 230, 230, 243, 243, 254, 254, 258, 258, 276, 276, 278, 278, 301, 301, 318, 318, 322, 322, 339, 339, 346, 346, 351, 351, 359, 359, 367, 367, 370, 370, 379, 379, 390, 390, 395, 395, 396, 396, 412, 412, 417, 417, 424, 424, 430, 430, 436, 436, 453, 453, 456, 456, 459, 459, 471, 471, 493, 493, 512, 512, 521, 521, 552, 552, 567, 567, 583, 583, 659, 659, 687, 687, 702, 702, 727, 727, 776, 776], "q = (1/2, 0, 1/2)": [102, 102, 105, 105, 107, 107, 113, 113, 116, 116, 119, 119, 125, 125, 145, 145, 151, 151, 152, 152, 160, 160, 169, 169, 179, 179, 184, 184, 189, 189, 196, 196, 207, 207, 218, 218, 236, 236, 239, 239, 253, 253, 261, 261, 270, 270, 286, 286, 299, 299, 317, 317, 325, 325, 337, 337, 339, 339, 356, 356, 361, 361, 367, 367, 374, 374, 380, 380, 386, 386, 391, 391, 398, 398, 408, 408, 420, 420, 426, 426, 429, 429, 433, 433, 453, 453, 456, 456, 460, 460, 471, 471, 492, 492, 512, 512, 528, 528, 536, 536, 570, 570, 611, 611, 645, 645, 686, 686, 702, 702, 728, 728, 776, 776]}, "dispersion_cm-1": {"(ζ, 0, 0)": {"ζ = 0": [0, 0, 0, 74, 91, 92, 99, 100, 112, 117, 131, 133, 140, 144, 151, 151, 155, 161, "…", 730, 746, 751, 788, 790], "ζ = 1/4*": [25, 27, 52, 66, 75, 95, 96, 106, 115, 124, 127, 133, 136, 137, 147, "…", 728, 751, 754, 788, 790], "ζ = 1/2": [48, 48, 53, 53, 95, 95, 97, 97, 115, 115, 128, 128, 133, 133, 154, 154, 156, 156, 163, 163, 171, 171, 173, 173, 178, 178, 191, 191, 196, 196, "…", 657, 657, 717, 717, 726, 726, 756, 756, 789, 789]}, "(0, ζ, 0)": {"ζ = 0": [0, 0, 0, 74, 91, 92, 99, 100, 112, 117, 131, 134, 140, 144, 151, 151, 155, 161, "…", 729, 751, 774, 788, 793], "ζ = 1/4*": [35, 41, 74, 77, 88, 93, 105, 105, 110, 114, 121, 137, 138, 142, 150, "…", 742, 763, 778, 787, 797], "ζ = 1/2": [61, 65, 71, 84, 89, 90, 108, 111, 116, 128, 130, 135, 139, 142, 147, "…", 732, 779, 782, 787, 801]}, "(0, 0, ζ)": {"ζ = 0": [0, 0, 0, 74, 91, 92, 100, 100, 112, 117, 131, 131, 140, 145, 151, 151, 155, 161, "…", 727, 730, 751, 788, 790], "ζ = 1/4*": [48, 51, 88, 95, 99, 101, 103, 114, 117, 118, 129, 133, 136, 142, 142, "…", 727, 727, 728, 781, 783], "ζ = 1/2": [97, 97, 101, 101, 109, 109, 110, 110, 118, 118, 128, 128, 132, 132, 144, 144, 144, 144, 150, 150, 153, 153, 166, 166, 173, 173, 176, 176, 193, 193, "…", 659, 659, 687, 687, 702, 702, 727, 727, 776, 776]}}, "density_of_states": {"bin_width_cm-1": 50, "percent_of_modes": [0, 4, 10, 12, 9, 8, 10, 10, 10, 9, 5, 4, 1, 3, 2, 3, 0]}, "mean_frequency_cm-1": 344, "mean_frequency_by_element_cm-1": {"Y": 189, "Mo": 248, "O": 425}, "debye_temperature_of_the_mean_frequency_K": 660, "widest_gap_cm-1": 24, "branch_groups": [{"branches": 104, "range_cm-1": [0, 611], "kinetic_energy_percent": {"O": 60, "Y": 29, "Mo": 11}}, {"branches": 10, "range_cm-1": [635, 801], "kinetic_energy_percent": {"O": 93}}], "zero_point_energy_meV_per_atom": 64.0, "vibrational_free_energy_meV_per_atom": {"50 K": 64, "100 K": 63, "200 K": 54, "298 K": 38, "600 K": -48, "1000 K": -217}, "vibrational_entropy_J_per_K_mol_atoms": {"50 K": 0.9, "100 K": 4.2, "200 K": 12.2, "298 K": 19.2, "600 K": 34.4, "1000 K": 46.6}, "isochoric_heat_capacity_J_per_K_mol_atoms": {"50 K": 2.4, "100 K": 7.6, "200 K": 15.5, "298 K": 19.5, "600 K": 23.3, "1000 K": 24.3}, "isochoric_specific_heat_at_298_K_J_per_g_K": 0.447, "mean_on_site_force_constant_N_per_m": {"Y": 223, "Mo": 486, "O": 193}, "rms_displacement_along_one_axis_at_298_K_Å": {"Y": 0.064, "Mo": 0.061, "O": 0.078}, "rms_displacement_along_one_axis_at_0_K_Å": {"Y": 0.035, "Mo": 0.032, "O": 0.055}, "rms_displacement_by_axis_at_298_K_Å": {"Y": {"a": 0.062, "b": 0.064, "c": 0.067}, "Mo": {"a": 0.055, "b": 0.058, "c": 0.068}, "O": {"a": 0.078, "b": 0.078, "c": 0.077}}}, "ground_state": {"method": "r²SCAN+U", "program": "dft", "energy_above_hull_meV_per_atom": 0, "magnetic_order": "antiferromagnetic"}, "notes_on_the_results": {"notes": ["The zone's boundary is listed only where a wave doubles the cell. The softest mode there has 42% of its kinetic energy on Y, 35% on Mo and 23% on O, and moves the atoms mostly along c.", "The forces are those of its calculated antiferromagnetic order at 0 K.", "Its d or f orbitals are ordered, and how its modes split depends on which of their states the search found.", "The remaining notes are on the crystal's structure and ground state.", "The crystal's relaxation began in space group Pmmn with 38 atoms in the primitive cell, and didn't keep that symmetry.", "A U works against bonds between atoms of Mo or W, and favours moments in their place: in our tests with r²SCAN, it removed the pairs of MoO₂'s measured structure, and took the real La₂Mo₂O₇ from 9 to 67 meV per atom above the hull. Here such atoms have moments and lie near enough to bond, so those moments, the structure and any gap may be false."]}, "run_times": {"this_property": ["r²SCAN+U single point, 280 runs (spin-polarised): from 70 s (38 atoms, 64 k-points) to 5.6 min (76 atoms, 32 k-points) on 16 vCPUs, summing to 14 h.", "PBEsol+U single point, 2 runs (38 atoms, 16 k-points, spin-polarised): 40 to 54 s each on 4 vCPUs (AMD EPYC).", "PBEsol+U single point (38 atoms, 80 k-points, spin-polarised): 49 s on 16 vCPUs (AMD EPYC).", "PBEsol+U search for the lowest filling of the orbitals (38 atoms, 8 k-points, spin-polarised, light settings): 3.5 min on 4 vCPUs (AMD EPYC).", "PBEsol+U relaxation (38 atoms, 16 k-points, spin-polarised, 9 steps): 73 s on 16 vCPUs (AMD EPYC).", "PBEsol+U single point with band energies, 5 runs (38 atoms, 80 k-points, spin-polarised): from 54 s (bands at 10 k-points) to 2.0 min (bands at 76 k-points) on 16 vCPUs (AMD EPYC), summing to 6.7 min.", "PBEsol+U DFPT permittivity and Born charges with their ground state (38 atoms, 36 k-points, further k-points of its own for the field's response, spin-polarised): 4.0 min on 16 vCPUs (AMD EPYC).", "phonopy, phonon spectrum and thermal properties from given force constants (38 atoms): 7 s on 4 vCPUs (AMD EPYC).", "phonopy, phonon density of states from given force constants (38 atoms): 4 s on 4 vCPUs (AMD EPYC).", "phonopy, phonon dispersion from given force constants (38 atoms): 2 s on 4 vCPUs (AMD EPYC).", "Together these used 226 vCPU-hours."]}}